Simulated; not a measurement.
{"formula": "ScHf3Si4", "space_group": "Pm", "property": "optical response and colour of a metal", "method": {"name": "r²SCAN", "program": "dft", "known_error": "In our tests on 21 metals, its reflectance near 633 nm missed the measured one by 4 percentage points in the median, but by 19 to 28 in copper, TiN and AuAl₂, and in an earlier test by 38 in VN."}, "notes": ["The spectrum is that of independent particles, without local fields or spin–orbit coupling. The free electrons' damping isn't calculated, but taken as 0.1 eV. The transitions between bands are smeared by 0.1 eV, and their lifetimes, which would smooth peaks and dips, are left out.", "A reflectance is a flat surface's at normal incidence, and the colour is that of its mirror reflection in daylight. They and ε are means over polarisations. The film is free-standing and has that mean ε, and the sunlight is AM1.5G. The sphere is far smaller than the wavelength, and a value for a range is a mean over photon energy.", "The lowest plasmon is taken as the first energy at which ε₁ rises through zero with an ε₂ under 2, or under 5 if that zero is sharp. The strongest peak of energy loss can lie far higher. Over 8 eV ε₁ often grazes zero, so the plasmon can be many eV wide, and another zero could have counted. Its energy hasn't been tested against measurement."], "structure": {"cell": {"a": 5.259, "b": 3.728, "c": 6.987, "beta": 90.35}, "sites": [["Sc", "1a", 0, 0, 0], ["Hf", "1a", 0.254, 0, 0.5013], ["Hf", "1b", 0.4981, 0.5, 0.1495], ["Hf", "1b", 0.7486, 0.5, 0.6443], ["Si", "1a", 0.514, 0, 0.8653], ["Si", "1a", 0.7368, 0, 0.3663], ["Si", "1b", 0.0121, 0.5, 0.2829], ["Si", "1b", 0.2348, 0.5, 0.7825]], "relaxed_in": "r²SCAN", "starting_structure": "a calculated one from the Materials Project"}, "values": {"unscreened_plasma_energy_of_free_electrons_eV": 3.09, "least_unscreened_plasma_energy_over_polarisations_eV": 2.74, "polarisation_of_plasmon_and_onset": "in the direction in which the crystal conducts best", "lowest_plasmon_eV": 18.32, "interband_onset_eV": null, "reflectance_percent": {"450 nm": 43, "550 nm": 48, "633 nm": 51, "650 nm": 52}, "permittivity_at_633_nm": {"ε1": 2.0, "ε2": 19}, "interband_ε2": {"0.5 eV": 50, "0.75 eV": 40, "1 eV": 34, "1.25 eV": 28, "1.5 eV": 23, "2 eV": 18, "3 eV": 15, "5 eV": 12}, "colour_CIELAB": {"L*": 75, "a*": 1, "b*": 5, "C*": 5}, "sunlight_absorbed_by_an_opaque_piece_percent": 47, "daylight_through_a_10_nm_film_percent": 27, "width_of_hyperbolic_range_eV": 0.0, "absorption_of_a_small_sphere_in_water_um2_per_um3": {"400 to 700 nm": 14, "700 to 1350 nm": 5.2}, "mean_interband_ε2_from_800_to_2500_nm": 34}, "ground_state": {"method": "r²SCAN", "program": "dft", "energy_above_hull_meV_per_atom": 13, "magnetic_order": "none"}, "notes_on_the_results": {"notes": ["The free electrons' plasma energy is 3.09 eV (3.3 along b, 3.2 nearly perpendicular to the ab plane and 2.7 at 10° from a). The plasmon is given for light polarised in the direction in which the crystal conducts best. That polarisation's ε₁ first rises through zero at 2.07 eV, but with an ε₂ of 16 that is too damped to count as a plasmon. The lowest zero that is sharp, or has little loss, is the plasmon at 18.32 eV.", "For light polarised in the direction in which the crystal conducts best, the ε₂ of the transitions between bands is already over 1 at 0.3 eV, the lowest energy that is looked at, so no onset is given. A clear window, in which it stays under 1 just above the plasmon, is looked for only where the plasmon lies under 5 eV.", "At 633 nm, by axis, ε is −1.1 + 18i along b, 2.3 + 20i nearly perpendicular to the bc plane and 4.8 + 19i at 4° from c. Depending on the polarisation, the reflectance runs from 49 to 53%, a contrast of 3 points by the unrounded values.", "The absorption of a small sphere of it in water has no strong, clear peak between 0.5 and 5 eV, but rises to 42 μm² per μm³ by 5 eV. The sphere's plasmon needs ε₁ near −3.5 and a small ε₂.", "From 0.57 eV to 2.06 eV, ε₁ is negative for one polarisation and positive for another, and that is the widest of several such stretches. But to count as hyperbolic it has to be larger in size than ε₂ in both, and no such range is 0.05 eV wide. Within that stretch it comes nearest at 1.24 eV, where ε is −5.6 + 31i along b and 6.8 + 25i at 6° from c."]}, "run_times": {"this_property": ["r²SCAN single point with independent-particle optics (8 atoms, 420 k-points, 210-point k-mesh for the optics, 114 bands, k·p interpolation between the k-points): 1.9 min on 4 vCPUs (AMD EPYC)."]}}